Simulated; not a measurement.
{"formula": "PtSi2", "space_group": "C2/m", "property": "relaxed structure and formation energy", "method": {"name": "r²SCAN", "program": "dft", "known_error": "On alloys and other crystals with few anions or none in our tests, it missed measured formation enthalpies by 0.05 eV per atom and volumes by 1.5% on average. Its competing phases and elements may have used any of our builds. Put on one zero, their energies agreed within 0.13 meV per atom in nine of ten, but about one magnetic run in fifty ended in another state."}, "notes": ["A learned potential took the relaxation's first steps, and DFT finished it. No distortion of lower symmetry was looked for, except any that an order of spins or orbitals brings, so the crystal may be unstable against one.", "The values with spin–orbit coupling rest on a further run, with no atom moved. All the others leave it out.", "The hull is built from a list of measured and predicted phases of these elements, in the same method. Most of those were relaxed by a learned potential and then loosely by DFT, which in a few left the potential's cell as it was.", "In our tests the cohesive energies of 22 transition metals missed by 0.4 eV per atom on average, and a compound carries its elements' errors in proportion.", "The states at the Fermi level are averaged over about 0.1 eV.", "A label such as Si1 counts that element's sites, in the structure's order.", "The formation energy is relative to fcc Pt and diamond Si."], "values": {"formation_energy_eV_per_atom": -0.332, "energy_above_hull_meV_per_atom": 128, "cohesive_energy_eV_per_atom": 5.34, "band_gap_eV": 0.0, "states_at_fermi_level_per_eV_per_atom": 0.17, "unenhanced_sommerfeld_coefficient_mJ_per_K2_per_mol_of_atoms": 0.41, "density_g_per_cm3": 8.87, "volume_Å3_per_atom": 15.67, "magnetic_order": "none", "formation_energy_with_spin_orbit_eV_per_atom": -0.324, "band_gap_with_spin_orbit_eV": 0.0, "states_at_fermi_level_with_spin_orbit_per_eV_per_atom": 0.18, "dimensions_of_bonding": 3, "is_polar": false, "nearest_neighbours_Å": {"Si–Si": 2.33, "Pt–Si": 2.42}, "neighbours": {"Pt": "8 Si at 2.42 to 2.73 Å and 1 Pt at 2.88 Å", "Si1": "3 Si (1 at 2.33 and 2 at 2.70 Å) and 3 Pt (2 at 2.42 and 1 at 2.44 Å)", "Si2": "5 Pt (1 at 2.48, 2 at 2.65 and 2 at 2.73 Å) and 3 Si (1 at 2.52 and 2 at 2.88 Å)"}, "lowest_mixture_of_other_formulas": [{"formula": "PtSi", "space_group": "Pnma", "share_of_atoms": 0.667, "formation_energy_eV_per_atom": -0.69, "structure_is_from": "the Materials Project"}, {"formula": "Si", "share_of_atoms": 0.333}], "energy_above_that_mixture_meV_per_atom": 128}, "structure": {"cell": {"a": 8.151, "b": 3.787, "c": 7.171, "beta": 121.84}, "sites": [["Pt", "4i", 0.1721, 0, 0.2156], ["Si", "4i", 0.161, 0, 0.5496], ["Si", "4i", 0.4066, 0, 0.0948]], "relaxed_in": "r²SCAN", "before_relaxation": {"source": "a calculated one from the Alexandria database", "space_group": "C2/m", "cell": {"a": 8.188, "b": 3.824, "c": 7.208, "beta": 122.02}, "sites": [["Pt", "4i", 0.171, 0, 0.2156], ["Si", "4i", 0.161, 0, 0.5506], ["Si", "4i", 0.4088, 0, 0.0999]]}}, "notes_on_the_results": {"notes": ["Another structure of this formula, one built by analogy with a form of NiSi₂, in space group Fm-3m, lies 96 meV per atom below the crystal. That structure has a formation energy of −0.429 eV per atom and 16.0 Å³ per atom, and is listed with 3 atoms in its primitive cell. On its own mesh of k-points, that structure's gap is zero in r²SCAN.", "No lower state came from starting with parallel spins.", "Its electrons could fill whole bands, but these overlap the next by at least 1.62 eV."]}, "run_times": {"relaxation_and_ground_state": ["The learned potential PET-MAD, first guess at the structure, which DFT may not use (6 atoms): 10 s on 4 vCPUs (AMD EPYC).", "r²SCAN single point, 5 runs (6 atoms): from 5 s (108 k-points, spin-polarised) to 13 s (1,029 k-points) on 4 vCPUs (AMD EPYC), summing to 37 s.", "r²SCAN relaxation, 2 runs (6 atoms): 10 s (400 k-points, 8 steps) and 12 s (1,029 k-points, 5 steps) on 16 vCPUs (Intel Xeon).", "r²SCAN single point with band energies (6 atoms, 576 k-points, bands at 672 k-points): 12 s on 16 vCPUs (Intel Xeon).", "r²SCAN single point with density of states (6 atoms, 240 k-points, 1,920-point k-mesh for the density of states): 10 s on 16 vCPUs (Intel Xeon).", "r²SCAN+SOC single point with density of states (6 atoms, 240 k-points, 1,920-point k-mesh for the density of states): 22 s on 16 vCPUs (AMD EPYC).", "Together these used 21 vCPU-minutes."]}}